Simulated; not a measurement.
{"material": "amorphous B₄₈Si₃₃N₁₉ at 2.093 g/cm³", "family": "covalent amorphous films", "design": {"base": "B", "second": "Si", "second_percent": 33, "third": "N", "third_percent": 19, "fourth": null, "fourth_percent": 0, "packing": 80}, "nominal_atomic_percent": {"B": 48.0, "N": 19.0, "Si": 33.0}, "method": "One cell of this glass, which learned potentials quenched from the melt and DFT then relaxed. One cell's values scatter about the glass's. Springs hindered gas molecules from forming while it was hot, and where there is Si they also hinder any O from bonding to C or H. The density is an input. So fast a quench leaves far more dangling bonds than a real film has, and the composition may really crystallise or unmix. VASP then calculated the cells in r²SCAN+rVV10 at one k-point, without spin. A cell counts as relaxed if no force is over 0.15 eV/Å. A learned potential proposes how the ions follow a strain or a field, and directions in which it slides are pinned. That can leave one cell's modulus a fifth too high. The moduli are Voigt's averages, an upper bound. Neighbours are counted within 0.4 Å of the sum of their covalent radii but not across four-membered rings, and their means are over the atoms other than hydrogen. The mean bond length averages each kind of bond's median, and leaves out bonds to hydrogen. The formation energy is from the elements' crystals and molecules, whose runs had their own cutoff and k-meshes, with no correction. The electrons' responses are plain r²SCAN's. The spectrum is of independent electrons on a finer mesh, with the empty bands raised by HSE06's shift. The index is at 633 nm, from ε∞ in a finite field, with that spectrum's dispersion. A defect's absorption can pull a cell's index below √ε∞.", "check_against_measurements": {"summary": "Against measurements on deposited films, at their measured densities, this method's mean error, and its root-mean-square error in a change, were: Young's modulus 15% high and 31% (9 cases, and 4 with no value); index 31% high and 76% (10 cases, and 7 with no value); dielectric constant κ 4% low and 23% (13 cases, and 1 with no value). Over amorphous materials of all sorts, they were 1% high and 2% for 50 bond lengths, and 1% high and 13% for 53 coordination numbers. The index did no better than predicting no change. No formation energy or thermal conductivity was compared.", "properties": {"Young's modulus": {"bar": "missed, with an error in a change of 31%, against a bar of 22% and 143% for predicting no change", "least_change_taken_as_resolved": "37%"}, "dielectric constant κ": {"bar": "missed, with an error in a change of 23%, against a bar of 15% and 40% for predicting no change", "least_change_taken_as_resolved": "27%"}, "mean bond length": {"bar": "missed, with an error in a change of 2.7% among films, against a bar of 2% and 22% for predicting no change", "least_change_taken_as_resolved": "4%"}, "mean coordination number": {"bar": "missed, with an error in a change of 13% (15% among films), against a bar of 10% and 69% for predicting no change", "least_change_taken_as_resolved": "17%"}}, "failed": {"refractive index": "an error in a change of 76%, against a bar of 3.5% and 18% for predicting no change"}}, "caution": "Some of these results are doubtful; see the notes after them.", "atoms_in_the_cell": {"B": 47, "N": 19, "Si": 32}, "density_g_per_cm3": 2.093, "youngs_modulus_gpa": 150.734, "mean_coordination": 4.163, "mean_bond_length_angstrom": 1.888, "formation_energy_ev_per_atom": -0.036, "pressure_gpa": -5.893, "bulk_modulus_gpa": 85.426, "shear_modulus_gpa": 62.497, "hse06_gap_between_levels_at_gamma_ev": 0.72, "failures": ["It gave no response to a field. Its ε∞ was very uneven or far too large, as a level in the gap can make it, and is left out."], "structure_from_the_learned_potential": {"cubic_cell_side_angstrom": 10.99, "positions_angstrom": {"B": [[4.06, 9.62, 8.744], [10.666, 0.165, 5.689], [2.849, 0.999, 0.911], [2.66, 1.082, 10.049], [2.543, 10.598, 8.967], [0.472, 4.291, 10.776], [4.944, 1.885, 2.484], [9.272, 3.734, 8.036], [1.303, 10.396, 7.732], [9.562, 1.806, 2.236], [10.369, 9.362, 5.779], [10.542, 5.68, 2.794], [3.416, 8.438, 7.382], [5.126, 10.725, 3.869], [0.316, 5.498, 9.422], [1.794, 3.272, 5.896], [2.542, 1.837, 5.931], [9.153, 10.777, 2.141], [1.655, 0.232, 6.022], [2.052, 9.16, 6.717], [0.358, 0.738, 7.162], [7.309, 3.169, 2.435], [5.452, 8.872, 9.643], [1.862, 6.323, 9.132], [0.394, 8.832, 7.2], [2.212, 9.704, 5.0], [5.048, 8.478, 7.927], [1.787, 4.581, 9.497], [9.793, 5.717, 8.797], [4.057, 6.108, 3.293], [9.859, 5.061, 10.535], [10.7, 6.806, 4.055], [3.056, 3.587, 8.921], [0.688, 10.146, 4.8], [0.917, 8.537, 5.538], [7.19, 0.784, 3.076], [5.3, 4.319, 3.495], [0.409, 0.314, 1.094], [4.252, 6.921, 7.346], [8.63, 4.624, 9.334], [4.837, 6.752, 10.831], [10.38, 10.261, 7.29], [4.293, 1.802, 10.733], [1.3, 1.873, 2.827], [4.477, 5.091, 0.559], [4.921, 8.18, 6.267], [2.595, 6.728, 7.642]], "N": [[10.024, 0.649, 1.367], [1.526, 1.143, 1.62], [4.851, 5.515, 4.303], [8.758, 3.098, 2.167], [6.533, 10.534, 3.475], [6.487, 7.66, 2.765], [1.362, 4.478, 5.682], [0.821, 7.141, 4.947], [4.279, 3.278, 3.139], [4.408, 0.91, 3.528], [9.22, 3.17, 4.882], [4.185, 1.496, 1.161], [10.842, 2.244, 3.188], [0.77, 10.084, 0.41], [8.704, 0.783, 3.213], [5.618, 6.036, 0.825], [6.596, 4.432, 2.819], [8.573, 9.504, 1.975], [6.509, 1.931, 2.534]], "Si": [[9.324, 10.681, 8.914], [6.644, 4.488, 8.973], [0.161, 7.557, 8.82], [9.198, 6.115, 1.237], [2.724, 6.472, 10.986], [3.117, 1.991, 4.023], [4.717, 7.968, 2.757], [9.119, 8.075, 4.777], [9.851, 3.858, 3.337], [4.143, 9.201, 4.708], [5.549, 6.079, 5.829], [5.476, 6.65, 8.946], [3.303, 4.634, 2.153], [7.484, 9.003, 3.279], [1.609, 6.065, 6.002], [8.425, 3.987, 6.219], [8.847, 8.387, 0.628], [10.388, 2.019, 8.395], [10.549, 9.29, 10.387], [8.059, 6.776, 8.385], [5.997, 3.877, 6.793], [9.795, 1.55, 4.536], [7.92, 6.376, 6.028], [7.517, 8.897, 9.655], [1.105, 5.122, 1.534], [1.148, 2.584, 9.811], [6.908, 6.053, 1.982], [4.336, 0.743, 8.858], [4.147, 8.632, 0.495], [2.423, 10.092, 10.89], [3.891, 2.542, 7.331], [4.688, 3.702, 10.155]]}}, "structure_relaxed_by_dft": {"cubic_cell_side_angstrom": 10.99, "positions_angstrom": {"B": [[3.947, 9.55, 8.837], [10.657, 0.168, 5.693], [2.851, 1.047, 0.921], [2.632, 1.075, 10.067], [2.516, 10.652, 8.964], [0.485, 4.292, 10.795], [4.97, 1.898, 2.473], [9.346, 3.798, 8.002], [1.272, 10.409, 7.748], [9.573, 1.817, 2.213], [10.38, 9.344, 5.797], [10.544, 5.671, 2.808], [3.399, 8.436, 7.369], [5.147, 10.756, 3.894], [0.306, 5.476, 9.427], [1.783, 3.224, 5.825], [2.556, 1.828, 5.882], [9.155, 10.785, 2.124], [1.61, 0.301, 6.043], [2.071, 9.191, 6.658], [0.317, 0.728, 7.176], [7.318, 3.189, 2.416], [5.411, 8.565, 9.786], [1.889, 6.26, 9.153], [0.439, 8.83, 7.217], [2.23, 9.722, 4.973], [4.961, 8.437, 8.027], [1.764, 4.513, 9.503], [9.813, 5.608, 8.75], [4.062, 6.1, 3.284], [9.852, 5.042, 10.553], [10.674, 6.826, 4.044], [3.069, 3.619, 8.845], [0.707, 10.131, 4.845], [0.912, 8.504, 5.545], [7.195, 0.804, 3.072], [5.287, 4.348, 3.475], [0.416, 0.311, 1.092], [4.178, 6.906, 7.296], [8.612, 4.617, 9.345], [4.961, 6.883, 10.807], [10.378, 10.224, 7.294], [4.318, 1.793, 10.71], [1.324, 1.903, 2.826], [4.462, 5.193, 0.521], [4.913, 8.206, 6.333], [2.561, 6.637, 7.624]], "N": [[10.032, 0.649, 1.348], [1.539, 1.146, 1.619], [4.854, 5.514, 4.318], [8.764, 3.113, 2.14], [6.546, 10.547, 3.475], [6.48, 7.669, 2.792], [1.354, 4.431, 5.586], [0.821, 7.124, 4.938], [4.257, 3.287, 3.095], [4.426, 0.921, 3.503], [9.232, 3.168, 4.866], [4.198, 1.515, 1.132], [10.861, 2.246, 3.182], [0.787, 10.079, 0.398], [8.709, 0.799, 3.205], [5.671, 6.102, 0.772], [6.588, 4.459, 2.793], [8.576, 9.506, 1.993], [6.518, 1.951, 2.523]], "Si": [[9.301, 10.652, 8.924], [6.627, 4.509, 8.959], [0.144, 7.543, 8.834], [9.2, 6.094, 1.262], [2.733, 6.508, 0.063], [3.132, 1.999, 3.987], [4.698, 7.95, 2.838], [9.119, 8.085, 4.798], [9.866, 3.86, 3.311], [4.164, 9.249, 4.743], [5.577, 6.103, 5.825], [5.38, 6.55, 8.88], [3.331, 4.639, 2.128], [7.486, 9.018, 3.299], [1.57, 6.002, 5.97], [8.454, 4.004, 6.193], [8.888, 8.366, 0.669], [10.385, 2.069, 8.377], [10.55, 9.283, 10.402], [8.188, 6.797, 8.366], [6.005, 3.875, 6.782], [9.802, 1.548, 4.509], [7.961, 6.39, 6.037], [7.505, 8.769, 9.749], [1.133, 5.179, 1.559], [1.118, 2.545, 9.842], [6.914, 6.073, 1.996], [4.331, 0.779, 8.863], [4.012, 8.599, 0.618], [2.431, 10.109, 10.874], [3.892, 2.56, 7.284], [4.667, 3.755, 10.144]]}}, "notes_on_the_results": {"known_limit": "A later test found that the cells of amorphous B₄₈Si₃₃N₁₉ at 2.093 g/cm³ (a packing of 80) have partly unmixed. On average, N is 37% of the atoms in a cell's richer half and 1% in the other, where a random mix would give about 25% and 12%. The means over the cells may therefore depend on their size, and needn't be a uniform film's. "}, "run_times": ["melt and quenches on learned NEPs in LAMMPS, and an anneal on PET-MAD-S 1.6, 6 runs (98 to 102 atoms): 4,216 to 4,608 s each on 4 vCPUs (AMD EPYC).", "r²SCAN+rVV10 relaxation in VASP, 5 runs (98 to 102 atoms): 509 to 780 s each on 16 vCPUs (AMD EPYC).", "r²SCAN response to a field in VASP, 3 runs (98 to 102 atoms): 1,929 to 2,361 s each on 16 vCPUs (AMD EPYC).", "r²SCAN+rVV10 force constants in VASP, 3 runs (98 to 102 atoms): 401 to 618 s each on 16 vCPUs (AMD EPYC, Intel Xeon).", "r²SCAN+rVV10 elastic constants in VASP, 5 runs (98 to 102 atoms): 757 to 1,281 s each on 16 vCPUs (AMD EPYC, Intel Xeon).", "HSE06 levels in VASP, 3 runs (98 to 102 atoms): 76 to 135 s each on 16 vCPUs (AMD EPYC, Intel Xeon).", "r²SCAN optical spectrum in VASP, 3 runs (98 to 102 atoms): 235 to 591 s each on 16 vCPUs (AMD EPYC, Intel Xeon).", "r²SCAN response to a field in VASP (again, by damped steps, as the Born charges had missed their sum rule) (102 atoms): 4,652 s on 16 vCPUs (Intel Xeon).", "r²SCAN response to a field in VASP (again, by damped steps, as the Born charges had missed their sum rule), with no result: 12,894 s on 16 vCPUs (AMD EPYC)."]}